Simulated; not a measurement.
{"formula": "MgTi4Zn5", "space_group": "P4/mmm", "property": "magnetic moments under pressure", "method": {"name": "r²SCAN, from cells of slightly less and more volume with the shape and atoms relaxed, at 0 K", "program": "dft", "known_error": "In our tests of r²SCAN on three strongly magnetic metals, the net moment's fall with pressure was within 12% of the measured one in two of them, but three times too small in YFe₂, and in 29 crystals whose d ln m/d ln V was 1 or more, another meta-GGA found no magnetic order in half, and typically differed by a factor of two in the rest."}, "notes": ["The remaining notes are on the crystal's structure and ground state.", "r²SCAN can give a metal moments that are too large, or that the real one lacks, and can choose the wrong order."], "caution": "The crystal's structure or ground state is in some doubt; see the notes after the results.", "structure": {"cell": {"a": 2.861, "c": 19.112}, "sites": [["Mg", "1a", 0, 0, 0], ["Ti", "2g", 0, 0, 0.2015], ["Ti", "2g", 0, 0, 0.4008], ["Zn", "1d", 0.5, 0.5, 0.5], ["Zn", "2h", 0.5, 0.5, 0.1032], ["Zn", "2h", 0.5, 0.5, 0.3011]], "relaxed_in": "r²SCAN", "starting_structure": "a calculated one from the Alexandria database"}, "values": {"log_moment_slope_with_log_volume": 0.79, "hydrostatic_bulk_modulus_GPa": 101}, "ground_state": {"method": "r²SCAN", "program": "dft", "energy_above_hull_meV_per_atom": 22, "magnetic_order": "antiferromagnetic", "kind_of_order_is_decided_in_this_method": false}, "notes_on_the_results": {"notes": ["With 2% less and more volume (steps of 0.02 in ln V), and the shape and atoms relaxed, in the same magnetic order, the pressure changes by +2.10 and −1.93 GPa, which is a bulk modulus of 101 GPa. Each 1% of volume changes a by 0.33% and c by 0.35%.", "The integral of the spin density's size, which is 0.41 μB per atom, changes by −1.56% when squeezed and by +1.61% when stretched, so d ln m/d ln V is 0.79.", "The remaining notes are on the crystal's structure and ground state.", "The crystal's relaxation moved far from the starting structure.", "The magnetic order is undecided, since the lowest states are too close to rank with confidence."]}, "run_times": {"this_property": ["r²SCAN relaxation in a fixed cell, 5 runs (10 atoms, 576 k-points, spin-polarised): from 26 s (1 step) to 44 s (4 steps) on 16 vCPUs (AMD EPYC), summing to 3.1 min."]}}